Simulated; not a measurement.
{"property": "formation energy and charge levels of a defect in a 2D semiconductor or insulator", "host": "monolayer MoS₂ (2H) under 2% biaxial tension", "formula": "MoS2", "defect": "an interstitial of Ni inside the layer", "symbol": "Ni_i", "series": ["Interstitials in monolayer MoS₂ under 2% biaxial tension, with what is put in changing", "Ni_i in monolayer MoS₂, with the biaxial strain changing"], "method": "Plane-wave PAW DFT in our DFT code, on a free-standing monolayer that repeats only in its plane, with no symmetry and no vibrations. r²SCAN+rVV10 made 111 rough relaxations in a cell of 48 sites at one k-point, from different sites, remade bonds, random moves and net spins, and from the lowest neutral shapes among 120 relaxations in a learned potential. The search had no starts from the learned potential PET-MAD. In 3,051 other cases its starts gave a neutral form over 0.1 eV (4% of a typical gap) below the other first starts' in 1.0%, and such a form of another defect in 2.4%. That test covered only neutral states. r²SCAN+rVV10 relaxed the lowest few at each charge in the main cell of 108 sites at Γ, and HSE06, which has no dispersion here, relaxed the lowest few of those, and each charge's shape at the next. r²SCAN+rVV10 also tried HSE06's lowest. rev-vdW-DF2 relaxed only r²SCAN+rVV10's lowest, or failing that HSE06's. Each of these three functionals has its own lattice, which is strained and held. Forces were brought under 0.025 eV/Å. The charges from −2 to +2 were tried. The screened hybrid is a single point on HSE06's structure. It is r²SCAN with a share of exact exchange that follows the sheet's calculated screening, from 6% at short range to 100% at long range. Spin–orbit coupling is only in the values that name it, which are single points with any moment along the normal. Each listed charge's lowest state in the main cell was tested by our DFT code's search for lower electronic states. A charged cell is corrected to a lone defect by our own form of the dielectric-slab correction (after Komsa and others, Phys. Rev. X 4, 031044), with r²SCAN+rVV10's static polarisabilities and the far atoms' potentials.", "lab_check_and_known_error": "This kind missed its lab check for levels, sites and ionisation energies, and passed it for the type of doping. The levels were measured by tunnelling in Mo and W dichalcogenides on substrates, while these sheets are free, and are themselves uncertain by 0.1 to 0.35 eV. With spin–orbit shifts added, HSE06's one-electron levels missed 21 measured depths by 0.30 eV on average (14% of the gap, against a mark of 10%), mostly by being shallower, and ordered 87% of clearly different pairs rightly. Its charge transition levels missed 12 by 0.29 eV (15%), the screened hybrid's by 0.27 (14%), and both ordered only 55% rightly. HSE06 had the measured type of doping in 24 of 26 cases, and the site, shape or spin in 10 of 14, some of them measured on thicker crystals, and two hosts' ionisation energies missed by 3% on average. Before doubtful measurements were set aside those were 25 of 29, 10 of 15 and, for three hosts, 6%. No formation energy was checked against a measurement. In r²SCAN+rVV10, and mostly in Mo and W dichalcogenides, a cell about twice as large moved formation energies and levels by 0.02 eV on average (under 1% of the mean energy or gap), though a shallow carrier's can move by 0.2. In that functional VASP repeated 49 formation energies to 0.02 eV on average (0.7% of their mean size), and 99 levels to under 0.01 eV (0.3% of the gap). In 59 cases from across this kind, a search with three times the starts found an HSE06 state that was over 0.1 eV lower (4% of a typical gap) at 10 of 195 charges, by up to 0.85 eV, though at none in a Mo or W dichalcogenide.", "definitions": "A defect counts as named while its guests stay near their sites and no other atom leaves its own by most of a bond. Other defects of the same atoms, such as swaps, weren't searched in full. Charge transition levels are thermodynamic, between the lowest shapes and spins found at each charge, and include the weakly screened energy of charging a sheet in vacuum. Of the band gaps, only the screened hybrid's and G₀W₀'s have that energy too, so a level just beyond another method's edge (a negative depth) can be inside a free sheet's gap. The screened hybrid's depths can be a few tenths of an eV too large, as its gap is mostly wider than G₀W₀'s and lacks spin–orbit coupling. A substrate or a dielectric would narrow the gap, and make donors and acceptors shallower. A carrier spreads over the cell if its mean weight on the outer half of the atoms is over 60% of that on all. A charge that is only such a carrier isn't counted, and a method that doesn't hold a charge has no value for its levels. A defect that is positive at mid-gap acts as a donor, and one that is negative as an acceptor, while a neutral one may still be a deep trap. There two charges are given where a level lies within 0.1 eV, and a neutral defect's spread carrier counts as given up. The screening length is 2π times the in-plane polarisability. One-electron levels are Kohn–Sham eigenvalues above that method's valence band, aligned by the far atoms with no charge correction. They're among the ten bands on either side of the last filled one, less those that spread over the cell. Without spin or spin–orbit coupling each holds two electrons. HSE06's solid reservoirs have r²SCAN+rVV10's cells, which are scaled to its own minimum unless they hold layers, chains or molecules. In a limit that is rich in one of the host's elements, the monolayer sets the other's, and no further compound is considered. A method in which the monolayer is unstable against its elements has no such limits. Heights count from the bent sheet, and nearest atoms are in Å from the defect's middle, with z along the normal. Moments are Hirshfeld's. A small v is a vacancy.", "notes": ["The functionals differ over magnetic metals, and HSE06 suits them least, so formation energies from metallic Ni are less sure, though the levels don't rest on that. In HSE06, r²SCAN+rVV10 and rev-vdW-DF2 that metal has 0.9, 0.7 and 0.6 μB, and a cohesion of 3.4, 4.8 and 4.9 eV an atom.", "In HSE06 and r²SCAN+rVV10 neutral Ni_i is metastable, since the same atoms are lower as another defect, which is described at the end. No barrier between them was calculated, and no other neutral value is of that form.", "Ni_i(+1) has opposed moments in HSE06, which favours them, so it may be a broken-symmetry stand-in for the true spin state. Its largest moment is 0.6 μB there, and 0.3 in r²SCAN+rVV10.", "Ni_i(0) is counted, in r²SCAN+rVV10 and the runs that start from it, with another shape. There: One Mo lies 0.75 Å along the normal and 0.93 Å sideways from a site of Mo, with 1 Ni at 2.26 Å, 6 S at 2.31, 2.33, 2.61, 2.64, 2.67 and 2.84 Å and 4 Mo at 2.72, 2.75, 3.47 and 3.63 Å. From it, that site's other neighbours are 1 S at 4.33 Å. One Ni lies 0.82 Å along the normal and 0.61 Å sideways from a site of Mo, with 4 S at 2.11, 2.26 (×2) and 2.29 Å and 3 Mo at 2.26, 2.78 and 2.93 Å. The sheet bends by 0.2 Å across the cell.", "Ni_i(0) ended with other moments in r²SCAN+rVV10 with spin–orbit coupling than it started with.", "In r²SCAN+rVV10 the level to the charge +2 lies well inside the valence band, and isn't listed.", "In HSE06 the level to the charge -2 lies well inside the conduction band, and isn't listed."], "host_values": {"lattice_constants_Å": {"HSE06": [3.213], "r²SCAN+rVV10": [3.236], "rev-vdW-DF2": [3.233]}, "bonds_in_HSE06_Å": {"Mo–S": [2.4]}, "band_gap_eV": {"HSE06": 1.75, "screened hybrid": 2.24, "r²SCAN+rVV10": 1.29, "rev-vdW-DF2": 1.31, "r²SCAN+rVV10 with spin–orbit coupling": 1.29}, "valence_band_from_the_vacuum_eV": {"HSE06": -6.28, "screened hybrid": -6.51, "r²SCAN+rVV10": -6.02, "rev-vdW-DF2": -6.06, "r²SCAN+rVV10 with spin–orbit coupling": -6.01}, "static_screening_length_in_r²SCAN+rVV10_Å": 43.9, "formation_energy_eV_per_formula_unit": {"HSE06": -2.88, "r²SCAN+rVV10": -2.74, "rev-vdW-DF2": -2.64}}, "formation_energy_when_neutral_eV": {"caution": "Some of these results are doubtful; see the notes after them.", "from fcc Ni": {"HSE06": 4.52, "r²SCAN+rVV10": 4.59, "rev-vdW-DF2": 4.64}, "notes_on_the_results": {"caution": ["At the charge 0, r²SCAN+rVV10 has another shape or spin than HSE06, and rev-vdW-DF2 starts from that. At the charge 0 the same atoms were 3.1 eV lower as another defect, in HSE06, which isn't counted."]}}, "energy_released_as_the_free_neutral_atom_joins_the_sheet_eV": {"HSE06": -1.15, "r²SCAN+rVV10": 0.26, "rev-vdW-DF2": 0.24}, "charge_with_the_Fermi_level_at_mid_gap": {"HSE06": "0", "screened hybrid": "0", "r²SCAN+rVV10": "0", "rev-vdW-DF2": "0"}, "charges_stable_within_the_gap": {"HSE06": [1, 0, -1], "screened hybrid": [1, 0, -1]}, "charge_transition_levels": [{"transition": "(+1/0)", "caution": "Some of these results are doubtful; see the notes after them.", "from_the_vacuum_eV": {"HSE06": -6.01, "screened hybrid": -5.62, "r²SCAN+rVV10": -5.7, "rev-vdW-DF2": -5.62, "r²SCAN+rVV10 with spin–orbit coupling": -5.83}, "above_the_valence_band_eV": {"HSE06": 0.27, "screened hybrid": 0.88, "r²SCAN+rVV10": 0.31, "rev-vdW-DF2": 0.44, "r²SCAN+rVV10 with spin–orbit coupling": 0.18}, "below_the_conduction_band_eV": {"HSE06": 1.48, "screened hybrid": 1.36, "r²SCAN+rVV10": 0.98, "rev-vdW-DF2": 0.87, "r²SCAN+rVV10 with spin–orbit coupling": 1.11}, "notes_on_the_results": {"caution": ["At the charge 0, r²SCAN+rVV10 has another shape or spin than HSE06, and rev-vdW-DF2 starts from that. At the charge +1 the same atoms were 2.6 eV lower as another defect, in r²SCAN+rVV10's rough search, which isn't counted. At the charge 0 the same atoms were 3.1 eV lower as another defect, in HSE06, which isn't counted."]}}, {"transition": "(0/-1)", "caution": "Some of these results are doubtful; see the notes after them.", "from_the_vacuum_eV": {"HSE06": -4.82, "screened hybrid": -4.84, "r²SCAN+rVV10": -4.83, "rev-vdW-DF2": -4.83, "r²SCAN+rVV10 with spin–orbit coupling": -4.7}, "above_the_valence_band_eV": {"HSE06": 1.46, "screened hybrid": 1.67, "r²SCAN+rVV10": 1.18, "rev-vdW-DF2": 1.23, "r²SCAN+rVV10 with spin–orbit coupling": 1.31}, "below_the_conduction_band_eV": {"HSE06": 0.29, "screened hybrid": 0.57, "r²SCAN+rVV10": 0.11, "rev-vdW-DF2": 0.08, "r²SCAN+rVV10 with spin–orbit coupling": -0.02}, "notes_on_the_results": {"caution": ["At the charge 0, r²SCAN+rVV10 has another shape or spin than HSE06, and rev-vdW-DF2 starts from that. At the charge 0 the same atoms were 3.1 eV lower as another defect, in HSE06, which isn't counted."]}}], "agreement_of_the_methods": "HSE06, r²SCAN+rVV10 and rev-vdW-DF2 agree on the sign of the formation energy from the elements, and span 0.12 eV, or 3% of the largest. HSE06, screened hybrid, r²SCAN+rVV10 and rev-vdW-DF2 agree on its charge at mid-gap. From the vacuum, the 4 functionals' (+1/0) levels span 0.39 eV, or 22% of HSE06's gap. From the vacuum, the 4 functionals' (0/-1) levels span 0.02 eV, or 1% of HSE06's gap.", "states": [{"charge": 1, "method": "HSE06", "net_spin_μB": 1, "structure": "One Mo lies 0.67 Å along the normal and 0.91 Å sideways from a site of Mo, with 1 Ni at 2.28 Å, 6 S at 2.31 (×2), 2.61 (×3) and 2.83 Å and 4 Mo at 2.71 (×2) and 3.50 (×2) Å. From it, that site's other neighbours are 1 S at 4.32 Å. One Ni lies 0.94 Å along the normal and 0.61 Å sideways from a site of Mo, with 4 S at 2.09, 2.29 (×2) and 2.39 Å and 3 Mo at 2.28 and 2.84 (×2) Å. The sheet bends by 0.2 Å across the cell.", "largest_moments_μB": ["Mo 0.63", "Ni -0.57", "Mo 0.24", "Mo 0.24", "Mo 0.22", "Mo 0.22", "S 0.07"], "Bader_charges_e": ["Mo +1.20", "Ni +0.36"], "one_electron_levels_in_the_gap_eV": {"HSE06": ["0.01: up, filled, 60% on Mo, 39% on S", "1.13: up, empty, 62% on Mo, 26% on S, 12% on Ni", "1.40: up, empty, 67% on Mo, 29% on S", "0.92: down, empty, 61% on Mo, 35% on S, 5% on Ni", "1.26: down, empty, 57% on Mo, 33% on S, 10% on Ni", "1.62: down, empty, 69% on Mo, 27% on S"], "r²SCAN+rVV10 with spin–orbit coupling": ["0.08: filled", "0.48: empty", "0.69: empty", "0.83: empty", "0.90: empty", "1.02: empty", "1.09: empty", "1.18: empty", "1.24: empty"]}, "charge_correction_eV": 0.74, "nearest_atoms": ["Mo -0.70 0.41 0.73", "Ni 0.62 -0.36 -0.96", "S 1.53 -0.88 1.18", "S 2.17 -1.25 -2.03", "S 0.05 1.83 -1.31", "S -1.56 -0.96 -1.31", "S 0.17 2.24 1.84", "S -1.86 -1.26 1.84", "Mo -1.47 2.95 0.17", "Mo -3.29 -0.20 0.17", "S -3.02 1.74 1.66", "Mo 1.74 -2.85 -0.21", "Mo 3.34 -0.08 -0.21", "Mo 1.73 2.82 0.05", "Mo -1.58 -2.91 0.05", "S -3.07 1.78 -1.30", "S 0.03 -3.79 -1.59", "S 3.30 1.87 -1.59"], "next_states_found": [{"higher_by_eV": {"HSE06": 0.01}, "net_spin_μB": 1, "structure": "One Mo lies in the sheet's middle plane, in a hollow, with 6 S at 2.37 (×2), 2.45 (×2) and 2.52 (×2) Å, 1 Ni at 2.38 Å and 3 Mo at 2.45, 2.49 and 3.46 Å. One Ni lies 1.01 Å sideways from a site of Mo, with 4 S at 2.20 (×2) and 2.41 (×2) Å and 4 Mo at 2.38, 2.52, 2.70 and 3.10 Å. From it, that site's other neighbours are 2 S at 3.59 Å."}, {"higher_by_eV": {"HSE06": 0.21}, "net_spin_μB": 3, "structure": "One Mo lies 0.64 Å along the normal and 0.99 Å sideways from a site of Mo, with 6 S at 2.33 (×2), 2.57, 2.59, 2.61 and 2.69 Å, 1 Ni at 2.42 Å and 4 Mo at 2.69, 2.71, 3.47 and 3.63 Å. From it, that site's other neighbours are 1 S at 4.37 Å. One Ni lies 1.16 Å along the normal and 0.55 Å sideways from a site of Mo, with 4 S at 2.10, 2.25, 2.30 and 2.44 Å and 3 Mo at 2.42, 2.89 and 3.13 Å. The sheet bends by 0.2 Å across the cell."}]}, {"charge": 0, "method": "HSE06", "net_spin_μB": 2, "structure": "One Mo lies in the sheet's middle plane, in a hollow, with 6 S at 2.36 (×2), 2.45 (×2) and 2.53 (×2) Å, 1 Ni at 2.37 Å and 3 Mo at 2.46, 2.49 and 3.49 Å. One Ni lies 1.06 Å sideways from a site of Mo, with 4 S at 2.22 (×2) and 2.39 (×2) Å and 4 Mo at 2.37, 2.51, 2.66 and 3.20 Å. From it, that site's other neighbours are 2 S at 3.61 Å.", "largest_moments_μB": ["Ni 0.88", "Mo 0.50", "Mo 0.36", "Mo -0.14", "S 0.12", "S 0.12", "Mo -0.10"], "Bader_charges_e": ["Mo +1.23", "Ni +0.35"], "one_electron_levels_in_the_gap_eV": {"HSE06": ["0.01: up, filled, 67% on Mo, 29% on S", "0.34: up, filled, 64% on Mo, 30% on S, 6% on Ni", "1.50: up, empty, 72% on Mo, 26% on S", "1.71: up, empty, 75% on Mo, 20% on S, 5% on Ni", "0.13: down, filled, 64% on Mo, 28% on S, 8% on Ni", "1.36: down, empty, 65% on Mo, 29% on S, 6% on Ni", "1.58: down, empty, 71% on Mo, 25% on S"], "r²SCAN+rVV10 with spin–orbit coupling": ["0.00: filled", "0.36: filled", "0.39: filled", "0.91: empty", "0.98: empty", "1.08: empty", "1.25 (×2): empty"]}, "nearest_atoms": ["Mo -1.18 0.14 0.00", "Ni 1.18 -0.14 0.00", "S 2.06 -1.45 1.56", "S 2.06 -1.45 -1.55", "S -1.76 -1.53 1.57", "S -1.76 -1.53 -1.57", "S 0.23 1.45 1.52", "S 0.23 1.45 -1.51", "Mo -3.46 -0.78 0.00", "Mo -1.35 2.62 0.00", "Mo 3.65 -0.52 0.00", "S -2.92 1.26 1.46", "S -2.92 1.26 -1.46", "Mo 1.90 2.42 0.00", "S 3.51 1.40 1.51", "S 3.50 1.39 -1.51", "Mo 1.88 -3.26 0.00", "Mo -1.55 -3.33 0.00"], "next_states_found": [{"higher_by_eV": {"HSE06": 0.09}, "net_spin_μB": 0, "structure": "One Mo lies in the sheet's middle plane, in a hollow, with 1 Ni at 2.36 Å, 6 S at 2.36 (×2), 2.45 (×2) and 2.54 (×2) Å and 3 Mo at 2.46, 2.49 and 3.50 Å. One Ni lies 1.07 Å sideways from a site of Mo, with 4 S at 2.22 (×2) and 2.38 (×2) Å and 4 Mo at 2.36, 2.50, 2.64 and 3.23 Å. From it, that site's other neighbours are 2 S at 3.61 Å. Its moments are opposed (a broken-symmetry state), so this isn't a true gap between multiplets."}, {"higher_by_eV": {"HSE06": 0.19}, "net_spin_μB": 2, "structure": "One Mo lies 0.66 Å along the normal and 0.99 Å sideways from a site of Mo, with 1 Ni at 2.30 Å, 6 S at 2.33 (×2), 2.58, 2.61, 2.65 and 2.76 Å and 4 Mo at 2.67, 2.70, 3.45 and 3.63 Å. From it, that site's other neighbours are 1 S at 4.35 Å. One Ni lies 0.93 Å along the normal and 0.60 Å sideways from a site of Mo, with 4 S at 2.10, 2.29 (×2) and 2.32 Å and 3 Mo at 2.30, 2.79 and 2.95 Å. The sheet bends by 0.2 Å across the cell."}]}, {"charge": -1, "method": "HSE06", "net_spin_μB": 1, "structure": "One Mo lies in the sheet's middle plane, in a hollow, with 1 Ni at 2.34 Å, 6 S at 2.36 (×2), 2.46 (×2) and 2.56 (×2) Å and 3 Mo at 2.47, 2.50 and 3.51 Å. One Ni lies 1.13 Å sideways from a site of Mo, with 4 S at 2.23 (×2) and 2.36 (×2) Å and 3 Mo at 2.34, 2.48 and 2.59 Å. From it, that site's other neighbours are 2 S at 3.63 Å.", "largest_moments_μB": ["Ni 0.81", "Mo 0.18", "Mo -0.09", "Mo -0.09", "S 0.08", "S 0.08", "Mo 0.06"], "Bader_charges_e": ["Mo +1.24", "Ni +0.34"], "one_electron_levels_in_the_gap_eV": {"HSE06": ["0.27: up, filled, 64% on Mo, 29% on S, 7% on Ni", "0.33: up, filled, 69% on S, 20% on Ni, 11% on Mo", "0.73: up, filled, 66% on Mo, 30% on S", "1.58: up, empty, 74% on Mo, 24% on S", "0.20: down, filled, 66% on Mo, 28% on S, 6% on Ni", "0.80: down, filled, 63% on Mo, 29% on S, 8% on Ni", "1.58: down, empty, 74% on Mo, 25% on S"], "r²SCAN+rVV10 with spin–orbit coupling": ["0.19: filled", "0.22: filled", "0.63 (×2): filled", "0.68: filled", "1.16 (×2): empty"]}, "charge_correction_eV": 0.72, "nearest_atoms": ["Mo -1.22 0.26 0.00", "Ni 1.12 0.11 0.00", "S 1.90 -1.33 -1.53", "S 1.90 -1.33 1.53", "S -1.79 -1.41 1.56", "S -1.79 -1.41 -1.56", "S 0.15 1.64 -1.51", "S 0.15 1.64 1.51", "Mo -3.51 -0.65 0.00", "Mo 3.55 -0.42 0.00", "Mo -1.45 2.75 0.00", "S -3.00 1.38 -1.45", "S -3.00 1.38 1.45", "Mo 1.81 2.60 0.00", "S 3.40 1.51 -1.50", "S 3.40 1.51 1.50", "Mo 1.75 -3.19 0.00", "Mo -1.61 -3.23 0.00"], "next_states_found": [{"higher_by_eV": {"HSE06": 0.14}, "net_spin_μB": 3, "structure": "One Mo lies in the sheet's middle plane, in a hollow, with 1 Ni at 2.38 Å, 6 S at 2.38 (×2), 2.44 (×2) and 2.51 (×2) Å and 3 Mo at 2.46, 2.48 and 3.59 Å. One Ni lies 1.07 Å sideways from a site of Mo, with 4 S at 2.22 (×2) and 2.40 (×2) Å and 4 Mo at 2.38, 2.50, 2.64 and 3.27 Å. From it, that site's other neighbours are 2 S at 3.58 Å."}]}], "lowest_neutral_shapes_of_the_search": [{"method": "r²SCAN+rVV10, roughly, in the small cell", "above_the_lowest_eV": 0.0, "net_spin_μB": 2, "structure": "One Mo lies 0.74 Å along the normal and 0.92 Å sideways from a site of Mo, with 1 Ni at 2.26 Å, 6 S at 2.30, 2.32, 2.60, 2.62, 2.66 and 2.86 Å and 4 Mo at 2.72, 2.74, 3.45 and 3.61 Å. From it, that site's other neighbours are 1 S at 4.32 Å. One Ni lies 0.86 Å along the normal and 0.61 Å sideways from a site of Mo, with 4 S at 2.10, 2.24 and 2.29 (×2) Å and 3 Mo at 2.26, 2.77 and 2.93 Å. The sheet bends by 0.2 Å across the cell."}, {"method": "r²SCAN+rVV10, roughly, in the small cell", "above_the_lowest_eV": 0.26, "net_spin_μB": 0, "structure": "One Mo lies in the sheet's middle plane, in a hollow, with 1 Ni at 2.29 Å, 6 S at 2.36 (×2), 2.50 (×2) and 2.57 (×2) Å and 3 Mo at 2.45, 2.50 and 3.52 Å. One Ni lies 1.11 Å sideways from a site of Mo, with 4 S at 2.13 (×2) and 2.28 (×2) Å and 3 Mo at 2.29, 2.50 and 2.57 Å. From it, that site's other neighbours are 2 S at 3.59 Å."}, {"method": "r²SCAN+rVV10, roughly, in the small cell", "above_the_lowest_eV": 0.27, "net_spin_μB": 2, "structure": "One Mo lies 0.27 Å along the normal and 1.38 Å sideways from a site of Mo, with 1 Ni at 2.29 Å, 6 S at 2.39 (×2), 2.47 (×2), 2.64 and 2.68 Å and 4 Mo at 2.49 (×2) and 3.63 (×2) Å. From it, that site's other neighbours are 2 S at 3.12 and 4.40 Å. One Ni lies 0.81 Å along the normal and 0.59 Å sideways from a site of Mo, with 4 S at 2.11, 2.21, 2.35 and 2.38 Å and 3 Mo at 2.29, 2.84 and 2.86 Å. The sheet bends by 0.2 Å across the cell."}, {"method": "r²SCAN+rVV10, roughly, in the small cell", "above_the_lowest_eV": 1.12, "net_spin_μB": 0, "structure": "One Ni lies in the sheet's middle plane, in a hollow, with 3 Mo at 2.00, 2.36 and 2.43 Å and 2 S at 2.03 Å. Of the host's atoms, these have drawn together: Mo–Mo from 3.24 to 2.81 Å and Mo–Mo from 3.24 to 2.84 Å. Of the host's atoms, these have drawn apart: Mo–S from 2.42 to 3.49 Å (×2)."}], "the_same_neutral_atoms_as_another_defect": {"lower_by_eV": {"HSE06": 3.11, "r²SCAN+rVV10": 3.09}, "method": "HSE06", "net_spin_μB": 0, "structure": "One Ni lies 0.96 Å beyond the sheet's outer plane of atoms, in line with a site of Mo along the normal, with 3 S at 2.12 Å and 1 Mo at 2.50 Å."}, "run_times": ["r²SCAN+rVV10 single point in our DFT code (48 atoms): 21 s on 4 vCPUs (Intel Xeon).", "r²SCAN+rVV10 rough relaxations of the search, up to eight in turn, in our DFT code, 26 runs (49 atoms): 56 to 2,084 s each on 4 vCPUs (AMD EPYC 9755).", "relaxations with a learned potential, and not DFT (49 atoms): 7 s on one shared H100.", "r²SCAN+rVV10 single point in our DFT code, 6 runs (108 to 109 atoms): 36 to 196 s each on 16 vCPUs (AMD EPYC 9755, Intel Xeon).", "r²SCAN+rVV10 relaxation in our DFT code, 16 runs (109 atoms): 81 to 683 s each on 16 vCPUs (AMD EPYC 9755).", "HSE06 single point in our DFT code (108 atoms): 9 s on one H200.", "HSE06 relaxation in our DFT code, 18 runs (109 atoms): 12 to 50 s each on one H100.", "r²SCAN+rVV10 search for a lower electronic state in our DFT code, 8 runs (109 atoms): 437 to 1,052 s each on 16 vCPUs (AMD EPYC 9755).", "HSE06 search for a lower electronic state in our DFT code, 6 runs (109 atoms): 42 to 67 s each on one H100.", "screened hybrid single point in our DFT code (108 atoms): 485 s on 16 vCPUs (AMD EPYC).", "screened hybrid single point with a search for a lower electronic state in our DFT code, 4 runs (109 atoms): 80 to 95 s each on one H100.", "rev-vdW-DF2 single point in our DFT code (108 atoms): 69 s on 16 vCPUs (Intel Xeon).", "rev-vdW-DF2 relaxation with a search for a lower electronic state in our DFT code, 4 runs (109 atoms): 291 to 358 s each on 16 vCPUs (AMD EPYC 9755).", "r²SCAN+rVV10 spin–orbit single point in our DFT code (108 atoms): 188 s on 32 vCPUs (Intel Xeon).", "r²SCAN+rVV10 spin–orbit single point with a search for a lower electronic state in our DFT code, 4 runs (109 atoms): 33 to 59 s each on one H100."]}